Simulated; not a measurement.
{"formula": "TiNbN2", "space_group": "P4/mmm", "property": "phonon-limited electrical resistivity", "method": {"name": "An attempt at harmonic phonons and their coupling to the electrons by linear response in r²SCAN, without spin–orbit coupling", "program": "dft", "known_error": "In our tests, several metals that have been made had an imaginary phonon in PBEsol, and of the 48 that didn't, three had one in r²SCAN."}, "caution": "The crystal's structure or ground state is in some doubt; see the notes after the results.", "values": {"resistivity_300K_microohm_cm": null}, "structure": {"cell": {"a": 3.066, "c": 4.324}, "sites": [["Ti", "1a", 0, 0, 0], ["Nb", "1d", 0.5, 0.5, 0.5], ["N", "1b", 0, 0, 0.5], ["N", "1c", 0.5, 0.5, 0]], "relaxed_in": "r²SCAN", "starting_structure": "an ordered model of a disordered alloy, made by putting other elements into a structure from the Materials Project or the Crystallography Open Database and relaxing it with the learned potential PET-OMat"}, "ground_state": {"method": "r²SCAN", "program": "dft", "energy_above_hull_meV_per_atom": 119, "magnetic_order": "none"}, "notes_on_the_results": {"notes": ["No value is given. In r²SCAN it has an imaginary harmonic phonon, of 4.4i meV at q = (0.5, 0.25, 0.25) in the reciprocal axes of the cell that is given. The crystal may distort, or be held by its atoms' own motion, or the functional may be wrong. A mode this small can also come from too few k-points. In that phonon, Nb has 61% of the atoms' mean square displacement and N 36%. That displacement is 99% in the plane of a and b. Of the mean square motion between Nb and its nearest neighbours (N), 12% is along the bonds and the rest across them. The run stops at the first phonon past about 2.5i meV, so any that it hadn't reached may be more strongly imaginary.", "The remaining notes are on the crystal's structure and ground state.", "Another structure of this formula, one from the Materials Project in space group R-3m, lies 20 meV per atom below the crystal."]}, "run_times": {"this_property": ["r²SCAN single point (4 atoms, 216 k-points): 4 s on 4 vCPUs (AMD EPYC).", "r²SCAN relaxation (4 atoms, 864 k-points, 4 steps): 9 s on 4 vCPUs (AMD EPYC).", "r²SCAN relaxation (4 atoms, 4,950 k-points, 4 steps): 8 s on 16 vCPUs (AMD EPYC).", "r²SCAN DFPT electron–phonon coupling with its ground state, Boltzmann resistivity and Eliashberg equations, stopped early after an imaginary phonon (4 atoms, 864 k-points, 32-point q-mesh): 14 min on 16 vCPUs (AMD EPYC).", "Together these used 3.9 vCPU-hours."]}}